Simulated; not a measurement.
{"material": "amorphous SiO₂/largely crystalline HfO₂ with an oxide layer of 75% Dy and 25% Y", "family": "dipole layers between amorphous silica and largely crystalline hafnia", "design": {"dopant": "Y", "codopant": "Dy", "share": 75}, "added_cations_1e14_per_cm2": {"Dy": 5.44, "Y": 1.81}, "method": "Learned potentials made this structure. NEP89 quenched the two films, and PET-MAD relaxed them, and then, with every mass set to 25 u, melted the middle of the stack at 5000 K, held it at 3200 K for 4.5 ps, cooled it to 1400 K in 9 ps and then to 100 K, and relaxed it. r²SCAN in our DFT code at 500 eV (PAW, Γ point, dipole correction) then relaxed it for up to 12 steps, towards 0.12 eV/Å. Atoms tagged 0 stayed where the potentials put them, and those tagged 2 moved as one body. The undoped stacks' and crystalline oxides' values were calculated beforehand in our DFT code, with the same PAW files. A threshold shift is the vacuum step of a blank, which is the same stack with a layer of HfO₂, less this stack's. The learned potential is poor for open 4f shells, so it melted Y in place of Dy, and only the DFT relaxation tells the two apart. There Dy is trivalent, with its 4f electrons held in the core, so their levels are left out of the gap.", "check_against_measurements": "This method missed its check: for six elements, differences between mean shifts were 0.32 V off, where 0.25 was allowed and predicting no change gives 0.44. That supports a large change's direction, and not its size. The other quantities are unchecked. Measured with Dy alone, in other stacks: about −0.25 V from a 1 nm cap, of which an unknown share reached the interface (Van Elshocht et al., Journal of Vacuum Science and Technology B 27, 209, 2009). Measured with Y alone, in other stacks: −0.14 V for 0.1 nm of its oxide, and −0.22 V for 0.7 nm (Zheng et al., IEEE Transactions on Electron Devices, 2022).", "limits": "There is no silicon channel, gate metal or fixed charge, and the layer was put at the interface by hand. The potentials have no explicit long-range electrostatics. PET-MAD's energies favour large dipoles more than r²SCAN's do, so it probably exaggerates differences between layers. The slab's free faces can set its gap. The melt's height is fixed by an assumed volume for each oxide, which the added thickness mostly repeats.", "note": "This is one small glass. Its step scatters from glass to glass by 0.6 to 1.2 V, depending on the layer, so only the mean of many is a prediction. A state's shares are as our DFT code divides it among the atoms, and another division would give other shares.", "caution": "Some of these results are doubtful; see the notes after them.", "zero_of_the_shifts": "The blank only adds HfO₂ to HfO₂, which should shift nothing, yet its vacuum step lies 0.26 ± 0.05 V from that of the stack with no layer, for an unknown cause. So the zero of these shifts is unsure by about that much, and those from the blank were mostly more negative than the measured ones.", "threshold_shift_of_all_cells_V": {"mean": -0.321, "standard_error": 0.068, "cells": 128, "mean_from_the_stack_with_no_layer": -0.056}, "r2SCAN": {"vacuum_step_hafnia_less_silica_eV": -1.221, "slab_gap_eV": 3.851, "highest_filled_state_shares": {"O": 0.93, "Si": 0.04, "Hf": 0.02, "Y": 0.0, "Dy": 0.01}, "lowest_empty_state_shares": {"O": 0.42, "Si": 0.0, "Hf": 0.57, "Y": 0.0, "Dy": 0.01}, "threshold_shift_V": -0.363, "largest_force_left_eV_per_angstrom": 0.051, "dopants": {"Dy": {"effective_coordination_number": 5.2, "oxygen_bond_angstrom": 2.262, "share_of_its_oxygens_on_Si": 0.61, "share_of_its_oxygens_on_Hf": 0.39}, "Y": {"effective_coordination_number": 5.62, "oxygen_bond_angstrom": 2.266, "share_of_its_oxygens_on_Si": 0.15, "share_of_its_oxygens_on_Hf": 0.85}}, "Si_O_Si_bridges": 43, "oxygens_on_one_Si": 11, "O_O_bonds": 0}, "structure_from_the_learned_potentials": {"cell_angstrom": [10.5, 10.5, 29.0], "elements": "O O Si O O O O Si O O O Si O O O Si O Si Si O O O O O O O Si O Si Si O O O Si O O Si O Si O Si O O O O Si O O Si O Si O O O O Si O O Si O O Si Si O O Si Si O Si Si O O O Hf O Hf O Hf Hf Hf Hf Hf O O O O O Hf O O O O O O O Hf O Hf O Hf O Hf O O Hf O Hf O Hf O O O Hf O O O O Hf O O O O O Hf O Hf Hf O O O Hf O Hf O O O O Hf O Hf O O O O O O O O O Y Dy Dy O Dy O Dy O O O O O Dy Dy Y", "tags": "01110110011110011111010011011001010100000110011000001100011110110000110111122212122222121112121122212221112212111122212212121121121111112222212111111111111111111111", "positions_angstrom": [[8.967, 6.445, 8.163], [0.051, 10.012, 16.082], [1.249, 3.318, 11.932], [5.114, 6.704, 9.743], [9.405, 0.626, 8.049], [8.716, 6.089, 12.464], [9.186, 4.749, 10.227], [9.169, 3.607, 6.294], [5.308, 5.463, 5.335], [7.67, 4.265, 15.947], [1.442, 6.931, 14.631], [7.782, 7.321, 11.912], [0.341, 9.641, 12.421], [7.286, 8.563, 7.926], [1.901, 3.538, 7.576], [10.311, 0.6, 12.183], [9.22, 1.034, 13.352], [2.042, 4.342, 8.983], [8.904, 0.041, 9.44], [3.008, 9.668, 9.852], [4.008, 9.13, 7.416], [3.622, 4.702, 9.108], [6.119, 5.39, 7.768], [0.86, 5.498, 8.836], [6.031, 2.198, 10.734], [5.442, 10.069, 11.089], [3.455, 10.267, 8.411], [6.192, 4.652, 11.136], [3.738, 9.837, 11.345], [6.698, 5.622, 6.216], [3.082, 10.198, 5.254], [9.526, 0.748, 10.739], [2.336, 0.606, 7.587], [9.054, 0.048, 16.471], [7.866, 4.524, 5.869], [0.938, 1.785, 12.206], [9.377, 0.523, 6.422], [7.292, 7.122, 5.86], [1.704, 3.716, 5.973], [3.676, 7.601, 5.12], [1.979, 0.696, 5.992], [3.42, 0.722, 12.101], [6.192, 7.042, 12.201], [3.804, 6.419, 7.3], [4.608, 0.813, 8.934], [3.765, 4.748, 13.079], [7.298, 0.297, 9.49], [8.884, 2.026, 5.97], [8.414, 7.812, 8.837], [9.402, 3.874, 7.879], [4.685, 5.792, 8.491], [0.396, 0.261, 5.844], [1.65, 3.588, 10.387], [10.397, 4.114, 12.462], [2.661, 4.949, 5.41], [9.754, 5.168, 8.784], [0.123, 4.007, 5.612], [7.949, 3.583, 12.422], [6.295, 3.176, 12.041], [3.894, 5.726, 11.812], [7.836, 7.338, 10.292], [7.172, 8.71, 6.292], [9.008, 4.656, 11.798], [6.454, 1.893, 13.221], [8.358, 9.813, 5.924], [4.127, 9.036, 5.799], [3.829, 6.07, 5.717], [2.122, 2.226, 5.416], [5.365, 6.043, 11.202], [5.833, 0.759, 10.02], [5.762, 9.239, 5.627], [9.416, 8.988, 9.302], [4.938, 6.953, 19.07], [7.21, 3.024, 17.599], [9.002, 1.698, 16.606], [3.659, 9.381, 22.345], [0.157, 5.5, 23.825], [1.906, 1.544, 23.449], [3.721, 8.367, 18.553], [7.154, 4.137, 22.355], [5.424, 5.205, 19.653], [1.907, 6.796, 23.453], [8.897, 5.547, 21.874], [7.159, 7.945, 23.88], [8.895, 0.296, 21.862], [0.157, 7.942, 23.876], [5.419, 3.869, 18.087], [0.156, 4.134, 22.351], [7.21, 9.739, 20.293], [10.304, 6.57, 19.524], [1.883, 9.613, 18.24], [5.41, 8.266, 22.065], [1.544, 4.425, 17.855], [1.906, 5.546, 21.87], [8.846, 9.891, 17.964], [2.223, 10.24, 16.284], [7.154, 2.692, 23.878], [7.156, 9.383, 22.346], [8.903, 3.02, 22.062], [8.93, 5.152, 19.742], [8.906, 8.266, 22.061], [0.155, 9.382, 22.347], [7.151, 0.25, 23.82], [0.208, 4.189, 20.284], [7.753, 6.315, 16.542], [0.072, 9.612, 20.18], [8.902, 1.546, 23.448], [5.405, 3.02, 22.064], [1.933, 0.565, 19.621], [5.408, 5.549, 21.872], [5.307, 9.73, 18.299], [5.299, 9.934, 14.13], [4.041, 2.371, 17.239], [7.251, 1.61, 19.237], [3.658, 0.247, 23.818], [1.908, 3.017, 22.059], [0.157, 2.69, 23.871], [8.895, 0.36, 19.779], [5.404, 0.297, 21.86], [3.657, 7.941, 23.876], [7.134, 4.284, 20.305], [1.907, 8.267, 22.061], [3.425, 3.368, 15.726], [5.408, 6.796, 23.458], [6.404, 7.538, 15.989], [0.286, 2.869, 17.578], [5.404, 1.543, 23.448], [3.605, 8.655, 16.506], [3.565, 4.573, 20.162], [0.148, 0.249, 23.818], [5.58, 0.451, 19.769], [0.094, 1.534, 19.283], [1.716, 5.429, 19.652], [9.475, 7.256, 16.448], [7.52, 6.006, 18.475], [0.231, 3.478, 15.613], [7.153, 5.5, 23.836], [8.905, 6.797, 23.458], [3.653, 2.689, 23.878], [3.657, 4.133, 22.352], [1.904, 0.294, 21.866], [3.579, 9.599, 20.231], [3.656, 5.499, 23.827], [2.355, 3.882, 13.014], [3.526, 8.495, 12.154], [4.896, 3.587, 12.975], [9.076, 3.739, 18.285], [3.811, 1.537, 19.288], [2.143, 7.066, 18.599], [0.061, 8.214, 18.233], [3.507, 7.933, 14.16], [0.056, 8.515, 14.21], [3.772, 5.658, 14.386], [1.91, 4.975, 15.545], [6.0, 1.694, 16.777], [8.914, 2.895, 14.511], [1.939, 1.587, 17.5], [8.327, 8.548, 12.764], [7.933, 10.103, 15.406], [3.872, 0.766, 15.969], [2.054, 9.583, 14.491], [4.28, 1.47, 13.853], [7.171, 10.34, 13.159], [5.839, 9.672, 16.2]]}, "structure_after_r2SCAN": {"cell_angstrom": [10.5, 10.5, 29.0], "elements": "O O Si O O O O Si O O O Si O O O Si O Si Si O O O O O O O Si O Si Si O O O Si O O Si O Si O Si O O O O Si O O Si O Si O O O O Si O O Si O O Si Si O O Si Si O Si Si O O O Hf O Hf O Hf Hf Hf Hf Hf O O O O O Hf O O O O O O O Hf O Hf O Hf O Hf O O Hf O Hf O Hf O O O Hf O O O O Hf O O O O O Hf O Hf Hf O O O Hf O Hf O O O O Hf O Hf O O O O O O O O O Y Dy Dy O Dy O Dy O O O O O Dy Dy Y", "tags": "01110110011110011111010011011001010100000110011000001100011110110000110111122212122222121112121122212221112212111122212212121121121111112222212111111111111111111111", "positions_angstrom": [[8.967, 6.445, 8.163], [-0.378, 9.647, 15.856], [1.15, 3.199, 11.861], [5.032, 6.689, 9.778], [9.405, 0.626, 8.049], [8.665, 6.072, 12.432], [9.113, 4.763, 10.198], [9.169, 3.607, 6.294], [5.308, 5.463, 5.335], [7.169, 3.989, 15.773], [1.096, 6.629, 14.298], [7.681, 7.26, 11.851], [0.177, 9.513, 12.187], [7.286, 8.563, 7.926], [1.901, 3.538, 7.576], [10.176, 0.498, 12.111], [9.048, 0.825, 13.268], [2.029, 4.323, 8.984], [8.866, 0.035, 9.417], [2.965, 9.677, 9.83], [4.008, 9.13, 7.416], [3.607, 4.698, 9.113], [6.119, 5.39, 7.768], [0.86, 5.498, 8.836], [6.016, 2.12, 10.781], [5.37, 10.037, 11.083], [3.455, 10.267, 8.411], [6.018, 4.591, 11.128], [3.649, 9.818, 11.343], [6.698, 5.622, 6.216], [3.082, 10.198, 5.254], [9.45, 0.819, 10.675], [2.336, 0.606, 7.587], [8.661, -0.246, 16.259], [7.866, 4.524, 5.869], [0.804, 1.688, 12.211], [9.377, 0.523, 6.422], [7.292, 7.122, 5.86], [1.704, 3.716, 5.973], [3.676, 7.601, 5.12], [1.979, 0.696, 5.992], [3.33, 0.711, 12.082], [6.118, 6.964, 12.199], [3.804, 6.419, 7.3], [4.608, 0.813, 8.934], [3.626, 4.631, 13.12], [7.253, 0.235, 9.482], [8.884, 2.026, 5.97], [8.414, 7.812, 8.837], [9.402, 3.874, 7.879], [4.685, 5.792, 8.491], [0.396, 0.261, 5.844], [1.602, 3.486, 10.329], [10.351, 4.072, 12.363], [2.661, 4.949, 5.41], [9.754, 5.168, 8.784], [0.123, 4.007, 5.612], [7.859, 3.582, 12.356], [6.2, 3.146, 12.051], [3.788, 5.728, 11.941], [7.76, 7.312, 10.247], [7.172, 8.71, 6.292], [8.964, 4.63, 11.768], [6.414, 1.903, 13.291], [8.358, 9.813, 5.924], [4.127, 9.036, 5.799], [3.829, 6.07, 5.717], [2.122, 2.226, 5.416], [5.23, 5.997, 11.231], [5.806, 0.717, 10.018], [5.762, 9.239, 5.627], [9.397, 8.986, 9.328], [4.441, 6.675, 18.871], [6.662, 2.806, 17.433], [8.651, 1.394, 16.427], [3.114, 9.06, 22.109], [-0.388, 5.179, 23.589], [1.361, 1.224, 23.213], [3.223, 8.068, 18.312], [6.609, 3.816, 22.119], [4.882, 4.921, 19.454], [1.362, 6.476, 23.217], [8.352, 5.226, 21.638], [6.614, 7.624, 23.644], [8.35, -0.024, 21.626], [-0.388, 7.622, 23.64], [4.85, 3.583, 17.904], [-0.389, 3.813, 22.115], [6.682, 9.432, 20.058], [9.803, 6.268, 19.313], [1.401, 9.313, 18.006], [4.865, 7.946, 21.828], [1.137, 4.11, 17.655], [1.361, 5.225, 21.634], [8.376, 9.576, 17.73], [1.788, 9.949, 16.062], [6.609, 2.371, 23.642], [6.611, 9.062, 22.11], [8.358, 2.7, 21.826], [8.406, 4.867, 19.507], [8.361, 7.946, 21.825], [-0.39, 9.061, 22.111], [6.606, -0.071, 23.584], [-0.315, 3.882, 20.037], [7.281, 6.025, 16.303], [-0.453, 9.291, 19.952], [8.357, 1.226, 23.212], [4.86, 2.7, 21.828], [1.411, 0.24, 19.406], [4.863, 5.228, 21.636], [4.778, 9.463, 18.07], [5.049, 9.922, 13.986], [3.509, 2.098, 17.08], [6.732, 1.293, 18.987], [3.113, -0.074, 23.582], [1.363, 2.697, 21.823], [-0.388, 2.369, 23.635], [8.387, 0.048, 19.539], [4.859, -0.023, 21.624], [3.112, 7.621, 23.64], [6.601, 3.969, 20.057], [1.362, 7.946, 21.825], [2.984, 3.051, 15.5], [4.863, 6.475, 23.222], [5.983, 7.303, 15.739], [-0.199, 2.596, 17.391], [4.86, 1.222, 23.212], [3.156, 8.354, 16.271], [3.035, 4.271, 19.952], [-0.396, -0.071, 23.582], [5.076, 0.15, 19.55], [-0.417, 1.219, 19.082], [1.193, 5.138, 19.427], [9.039, 6.875, 16.279], [6.994, 5.685, 18.226], [-0.222, 3.282, 15.462], [6.608, 5.179, 23.6], [8.36, 6.477, 23.221], [3.108, 2.369, 23.642], [3.112, 3.813, 22.116], [1.359, -0.026, 21.63], [3.043, 9.267, 20.007], [3.112, 5.179, 23.591], [2.253, 3.75, 12.934], [3.45, 8.441, 12.081], [4.797, 3.523, 12.982], [8.571, 3.444, 18.071], [3.285, 1.23, 19.102], [1.642, 6.759, 18.351], [-0.414, 7.896, 17.994], [3.115, 7.653, 14.004], [-0.266, 8.279, 13.895], [3.512, 5.445, 14.478], [1.487, 4.715, 15.349], [5.514, 1.502, 16.507], [8.459, 2.62, 14.404], [1.432, 1.295, 17.281], [8.182, 8.511, 12.682], [7.518, 9.89, 15.204], [3.434, 0.479, 15.831], [1.669, 9.288, 14.28], [4.127, 1.441, 13.899], [6.908, 10.248, 13.009], [5.451, 9.415, 16.005]]}, "notes_on_the_results": {"known_limit": "Where our DFT code holds a lanthanide's 4f shell in the core, it uses pslibrary's PAW files with an added f projector. That projector was set by agreement with VASP, so a repeat in VASP isn't wholly independent. "}, "run_times": ["melt and quench of 2 cells with the learned potential PET-MAD, 64 runs (164 atoms): 2,912 to 4,964 s each on 4 vCPUs (AMD EPYC, Intel Xeon).", "r²SCAN relaxation in our DFT code, 128 runs (164 atoms): 131 to 1,145 s each on 16 vCPUs (AMD EPYC, Intel Xeon).", "HSE06 single point in our DFT code, 4 runs (164 atoms): 548 to 1,209 s each on 16 vCPUs (AMD EPYC, Intel Xeon)."]}